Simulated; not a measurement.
{"formula": "Be2(BO3)(OH)·H2O", "space_group": "P1", "property": "dielectric response", "method": {"name": "r²SCAN perturbation theory for the field, and r²SCAN+rVV10 finite displacements for the vibrations, at 0 K", "program": "dft"}, "notes": ["Any group that turns in the real crystal, and would add to the static permittivity, is held here in one orientation.", "The indices and the reflectance, at normal incidence, hold well below the gap and above the vibrations, and the polarisability is by Clausius and Mossotti's relation. A single permittivity is a mean over directions, and the single index and the reflectance follow from the mean electronic permittivity. The principal indices are listed lowest first, and the birefringence is their spread.", "Tensors have x along a and y in the plane of a and b, and a Born tensor is that of the atom at its site's listed position, with a row for each direction of the field. An element's sites are numbered in the structure's order.", "The listed frequencies are harmonic, at Γ and transverse, with each degenerate set given once. Stability away from Γ wasn't calculated.", "The static permittivity is for a cell that keeps its shape, so it leaves out any part from a piezoelectric strain.", "The remaining notes are on the crystal's structure and ground state.", "The gap in r²SCAN+rVV10 is typically 20 to 30% too narrow, by our tests."], "caution": "Some of these results are doubtful; see the notes after them.", "values": {"static_permittivity": 5.19, "electronic_permittivity": 2.42, "ionic_permittivity": 2.78, "refractive_index": 1.56, "principal_refractive_indices": [1.486, 1.573, 1.604], "birefringence": 0.118, "reflectance_below_the_gap": 0.047, "electronic_polarisability_Å3_per_formula_unit": 6.8, "static_permittivity_tensor": [[7.6, -0.06, -0.19], [-0.06, 4.15, 0.09], [-0.19, 0.09, 3.83]], "electronic_permittivity_tensor": [[2.57, 0, 0], [0, 2.47, 0.02], [0, 0.02, 2.21]], "born_charges_e": [{"site": "Be1", "mean": 1.84, "tensor": [[1.88, -0.14, -0.02], [0.15, 1.9, 0.03], [-0.02, 0.02, 1.73]]}, {"site": "Be2", "mean": 1.82, "tensor": [[1.86, 0.14, -0.02], [-0.13, 1.86, 0.01], [-0.02, -0.01, 1.75]]}, {"site": "H1", "mean": 0.79, "tensor": [[1.36, -0.52, -0.44], [-0.49, 0.48, 0.16], [-0.46, 0.16, 0.53]]}, {"site": "H2", "mean": 0.47, "tensor": [[0.28, 0.01, 0.01], [0.01, 0.72, -0.12], [0, -0.11, 0.43]]}, {"site": "H3", "mean": 0.76, "tensor": [[1.29, 0.49, 0.4], [0.46, 0.47, 0.13], [0.42, 0.14, 0.51]]}, {"site": "B", "mean": 2.06, "tensor": [[2.74, 0.01, -0.04], [0, 2.75, 0.01], [-0.02, 0.01, 0.67]]}, {"site": "O1", "mean": -1.46, "tensor": [[-1.72, -0.02, 0.03], [0.03, -1.14, -0.08], [0.02, -0.13, -1.52]]}, {"site": "O2", "mean": -1.6, "tensor": [[-1.79, -0.31, -0.18], [-0.32, -2.14, 0.1], [-0.18, 0.12, -0.88]]}, {"site": "O3", "mean": -1.63, "tensor": [[-1.8, 0.29, 0.22], [0.3, -2.14, 0.1], [0.22, 0.11, -0.94]]}, {"site": "O4", "mean": -1.62, "tensor": [[-2.31, 0.01, 0], [0.01, -1.63, -0.24], [0.02, -0.24, -0.91]]}, {"site": "O5", "mean": -1.43, "tensor": [[-1.79, 0.04, 0.03], [-0.01, -1.12, -0.1], [0.03, -0.07, -1.37]]}], "infrared_active_frequencies_cm-1": [130, 142, 256, 300, 345, 360, 389, 409, 596, 653, 667, 683, 690, 750, 765, 779, 817, 827, 833, 922, 1000, 1012, 1149, 1224, 1320, 1325, 1653, 2543, 2817, 3615], "permittivity_that_each_adds": [0.17, 0.02, 0.75, 0.07, 0.11, 0.02, 0.08, 0.03, 0.01, 0.01, 0.02, 0.01, 0.03, 0.16, 0.22, 0.19, 0.11, 0.08, 0.07, 0.09, 0.0, 0.09, 0.04, 0.0, 0.11, 0.1, 0.0, 0.12, 0.04, 0.01], "other_optical_frequencies_cm-1": [], "highest_polar_longitudinal_frequency_cm-1": 3634}, "measured": ["Measured on Be2(BO3)(OH)(H2O) (berborite): refractive index 1.58 (at 589 nm)."], "structure": {"cell": {"a": 4.413, "b": 4.427, "c": 5.241, "alpha": 91.36, "beta": 91.08, "gamma": 119.84}, "sites": [["Be", "1a", 0, 0, 0], ["Be", "1a", 0.3391, 0.678, 0.2064], ["H", "1a", 0.1253, 0.8639, 0.6099], ["H", "1a", 0.2359, 0.4684, 0.583], ["H", "1a", 0.7478, 0.8681, 0.6072], ["B", "1a", 0.6704, 0.3404, 0.0981], ["O", "1a", 0.3456, 0.6987, 0.5123], ["O", "1a", 0.3617, 0.0321, 0.1011], ["O", "1a", 0.6708, 0.6499, 0.101], ["O", "1a", 0.9797, 0.3398, 0.0917], ["O", "1a", 0.9941, 0.9798, 0.6845]], "relaxed_in": "r²SCAN+rVV10", "starting_structure": "a calculated one from the Open Quantum Materials Database"}, "ground_state": {"method": "r²SCAN+rVV10", "program": "dft", "energy_above_hull_meV_per_atom": 0, "magnetic_order": "none"}, "notes_on_the_results": {"notes": ["Light that passes straight through the layers has indices of 1.573 and 1.604, which differ by 0.031.", "For a field straight across the layers the static permittivity is 3.83. Of the 2.78 that the ions add to the mean permittivity, 0.75 comes from the vibration at 256 cm⁻¹ (kinetic energy 87% O and 10% H). The lowest vibration that adds 0.1 or more is at 130 cm⁻¹ (89% O), and adds 0.17. The polar vibrations' mean frequency, weighted by what each adds and taken over inverse squares, is 320 cm⁻¹.", "The lowest optical vibration's kinetic energy is 89% O, and the highest one's 94% H.", "A proton lies in a short hydrogen bond, which harmonic vibrations describe poorly."], "on_the_method": {"known_error": "In our tests against measurements, in r²SCAN, electronic permittivities of main-group and closed-shell compounds were typically 4% too high (65 crystals), and static ones under 20 were 4% off (85, mostly measured at room temperature), but no tested crystal was molecular or hydrogen-bonded."}}, "run_times": {"this_property": ["r²SCAN+rVV10 finite-difference Γ-point phonons with their ground state (11 atoms, 120 k-points): 58 s on 16 vCPUs (AMD EPYC).", "r²SCAN DFPT permittivity and Born charges with their ground state (11 atoms, 120 k-points, further k-points of its own for the field's response): 8 s on 16 vCPUs (AMD EPYC).", "Together these used 18 vCPU-minutes."]}}